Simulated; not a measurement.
{"formula": "Rb3Sr2PaS6", "space_group": "C2/m", "property": "electric field gradients and quadrupole couplings", "method": {"name": "r²SCAN+rVV10", "program": "dft", "known_error": "In our tests on 74 crystals, 83 quadrupole couplings of various elements lay typically 10% from the measured ones, and within 25% four times in five, though small ones can be far off."}, "notes": ["The gradients are for atoms at rest. Vzz is the tensor's principal value of largest size. A coupling is the size of eQVzz/h, for the isotope's tabulated quadrupole moment Q (Stone, IAEA, INDC(NDS)-0833, 2021). A site's number counts its element's sites in the structure's order. The gradients are calculated with harder PAW data than usual, which can change the gradients at elements other than Pa by about a tenth.", "Spin–orbit coupling is left out, which can move the gradients at and beside Pa. In our tests it moved some heavy elements' by next to nothing, and Bi's in Bi₂Se₃ by over half.", "The remaining notes are on the crystal's structure and ground state.", "Few compounds of Pa have been made, so a missing competing phase is likelier than usual.", "The gap in r²SCAN+rVV10 is typically 20 to 30% too narrow, by our tests.", "With spin–orbit coupling a gap in r²SCAN+rVV10 is usually too narrow, so it needn't be nearer the real one than the gap without."], "structure": {"cell": {"a": 7.363, "b": 12.728, "c": 7.955, "beta": 107.95}, "sites": [["Rb", "2a", 0, 0, 0], ["Rb", "4g", 0, 0.3261, 0], ["Sr", "4h", 0, 0.166, 0.5], ["Pa", "2d", 0, 0.5, 0.5], ["S", "4i", 0.2674, 0, 0.7009], ["S", "8j", 0.2169, 0.3493, 0.6988]], "relaxed_in": "r²SCAN+rVV10", "starting_structure": "a calculated one from the Alexandria database"}, "values": {"sites": {"Rb1": {"Vzz_1e21_V_per_m2": -6.72, "asymmetry": 0.24, "isotope": "87Rb", "quadrupole_coupling_size_MHz": 21.7, "highest_NQR_line_MHz": 10.9}, "Rb2": {"Vzz_1e21_V_per_m2": -5.35, "asymmetry": 0.08, "isotope": "87Rb", "quadrupole_coupling_size_MHz": 17.3, "highest_NQR_line_MHz": 8.64}, "Sr": {"Vzz_1e21_V_per_m2": 3.24, "asymmetry": 0.1, "isotope": "87Sr", "quadrupole_coupling_size_MHz": 23.9, "highest_NQR_line_MHz": 3.97}, "Pa": {"Vzz_1e21_V_per_m2": 5.79, "asymmetry": 0.04, "Vzz_axis": "at 55° to its shortest bond (to S)"}, "S1": {"Vzz_1e21_V_per_m2": 0.46, "asymmetry": 0.5, "isotope": "33S", "quadrupole_coupling_size_MHz": 0.78, "highest_NQR_line_MHz": 0.406}, "S2": {"Vzz_1e21_V_per_m2": 0.52, "asymmetry": 0.58, "isotope": "33S", "quadrupole_coupling_size_MHz": 0.876, "highest_NQR_line_MHz": 0.462}}}, "ground_state": {"method": "r²SCAN+rVV10", "program": "dft", "energy_above_hull_meV_per_atom": 0, "magnetic_order": "none"}, "run_times": {"this_property": ["r²SCAN+rVV10 single point with electric field gradients (12 atoms, 5×5×5 k-mesh, 800 eV cutoff): 39 s on 16 vCPUs (AMD EPYC)."]}}